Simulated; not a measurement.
{"formula": "Mg2Ir2Al", "space_group": "Immm", "property": "plasma frequency and Fermi velocity", "method": {"name": "r²SCAN", "program": "The DFT code and BoltzTraP2 26.3.1", "known_error": "In our tests on 28 metals, its plasma frequencies missed the measured ones by 13% in the median and were mostly too high, most of all in the magnets Fe and FeSn, at 1.7 and 2.6 times the measured."}, "notes": ["BoltzTraP2 interpolated the bands from 356 irreducible k-points. The sums over the Fermi surface are at 300 K, without spin–orbit coupling. The plasma frequency is Drude's, unscreened. All electrons are taken to have one mean free path λ, which isn't calculated. Correlations that make electrons heavier are left out."], "values": {"plasma_frequency_eV": 4.41, "rms_fermi_velocity_1e5_m_per_s": 6.14, "resistivity_times_mean_free_path_1e-16_ohm_m2": 16.7, "lowest_plasma_frequency_eV": 3.51, "highest_plasma_frequency_eV": 5.45, "resistivity_times_mean_free_path_along_best_axis_1e-16_ohm_m2": 13.1, "resistivity_times_mean_free_path_along_worst_axis_1e-16_ohm_m2": 22.3}, "structure": {"cell": {"a": 3.856, "b": 5.584, "c": 7.8}, "sites": [["Mg", "4i", 0, 0, 0.298], ["Ir", "4g", 0, 0.2702, 0], ["Al", "2b", 0, 0.5, 0.5]], "relaxed_in": "r²SCAN", "starting_structure": "a calculated one from the Alexandria database"}, "ground_state": {"method": "r²SCAN", "program": "dft", "energy_above_hull_meV_per_atom": 115, "magnetic_order": "none"}, "notes_on_the_results": {"notes": ["The plasma frequency is 5.45 eV along a, 4.04 along b and 3.51 along c, with a root mean square of 4.41. On their own k-mesh, these sums have 0.33 states per eV and atom at the Fermi level.", "The resistivity times λ is 13.1 × 10⁻¹⁶ Ω m² along a, 17.1 along b and 22.3 along c, with a harmonic mean of 16.7."]}, "run_times": {"this_property": ["r²SCAN single point with band energies, 3 runs (5 atoms, 576 k-points): from 15 s (bands at 152 k-points) to 21 s (bands at 356 k-points) on 4 vCPUs (Intel Xeon), summing to 54 s.", "BoltzTraP2, band interpolation and Boltzmann transport, 2 runs (5 atoms, 4 bands): 12 s (152 irreducible k-points) and 12 s (356 irreducible k-points) on 4 vCPUs (AMD EPYC).", "Together these used 5.2 vCPU-minutes."]}}